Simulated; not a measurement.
{"formula": "GaSi3C3N", "space_group": "Pm", "property": "lattice thermal conductivity", "of": {"temperature_K": 300}, "method": {"name": "the phonons' Boltzmann equation with three-phonon, four-phonon and isotope scattering, and wave-like tunnelling between branches, on forces from r²SCAN", "program": "The DFT code, phono3py 4.13 and FourPhonon 1.3, with our own scripts for the force constants", "known_error": "In our test of r²SCAN near 300 K on 44 crystals that are bonded in three dimensions, it lay typically 13% above single crystals' measured values and 50% above polycrystals', and one in ten was off by a factor of 2."}, "notes": ["The crystal is taken as perfectly ordered, and any mixing of its elements on one kind of site, as in a solid solution, would usually lower the conductivity, and greatly if their masses differ widely.", "The conductivity is a mean over directions, for the perfect lattice as it is at 0 K, whether or not that survives to this temperature.", "The force constants were fitted to the forces in 178 randomly displaced supercells, with Born charges found by perturbation theory with r²SCAN.", "The strongest bonds set the cubic forces' share, which says little of a loosely held atom.", "The carriers' medians are weighted by the heat that each mode carries, and that of the free path needn't be the product of the other two. These medians follow whichever modes still carry the heat, so more scattering can raise them.", "Branches are counted from the lowest at each wavevector.", "The phonons' mesh has 1,377 wavevectors, and a listed mode's share of the heat is that of all its equivalent wavevectors together. The modes nearest Γ also stand for the longer waves that the mesh misses, so their shares, and those of the lowest frequencies, depend on the mesh.", "The grains' walls are taken to scatter every phonon. The values by axis within one grain have the bulk crystal's tunnelling.", "An element's sites are numbered in the order in which the structure lists them.", "Wavevectors q are in the reciprocal axes of the conventional cell.", "The remaining notes are on the crystal's structure and ground state.", "The gap in r²SCAN is typically 20 to 30% too narrow, by our tests."], "values": {"conductivity_W_per_m_K": 160, "conductivity_by_axis_W_per_m_K": {"a": 140, "b": 190, "c": 140}, "principal_conductivities_W_per_m_K": [140, 150, 190], "isotopically_pure_conductivity_W_per_m_K": 170, "conductivity_in_100_nm_grains_W_per_m_K": 39, "conductivity_by_axis_within_one_100_nm_grain_W_per_m_K": {"a": 29, "b": 58, "c": 30}, "frequency_below_which_heat_is_carried_in_100_nm_grains_cm-1": {"50%": 260, "90%": 419}, "percent_of_heat_by_the_lowest_three_branches_in_100_nm_grains": 41, "lattice_thermal_diffusivity_mm2_per_s": 69, "isochoric_heat_capacity_MJ_per_m3_K": 2.27, "heat_carriers": {"median_free_path_nm": 840, "median_speed_km_per_s": 5.9, "median_lifetime_ps": 120, "percent_of_heat_capacity_that_carries_half_the_heat": 0.55}, "frequency_below_which_heat_is_carried_cm-1": {"50%": 99, "90%": 322}, "percent_of_heat_by_frequency_cm-1": {"0 to 50": 16, "50 to 100": 35, "100 to 150": 18, "150 to 200": 10, "200 to 250": 3, "250 to 300": 5, "300 to 350": 5, "350 to 400": 4, "over 400": 4}, "percent_of_heat_by_branch": {"1": 31, "2": 28, "3": 20, "4": 4, "5": 3, "6": 3, "7 to 24": 10}, "modes_that_carry_the_most_heat": [{"branch": 2, "at": "q = (1/9, 0, 0)", "equivalent_wavevectors": 2, "frequency_cm-1": 44, "speed_km_per_s": 5.9, "lifetime_ps": 1300, "percent_of_heat": 4.2}, {"branch": 3, "at": "q = (0, 1/17, 0)", "equivalent_wavevectors": 2, "frequency_cm-1": 69, "speed_km_per_s": 10, "lifetime_ps": 360, "percent_of_heat": 2.8}, {"branch": 3, "at": "q = (0, 0, 1/9)", "equivalent_wavevectors": 2, "frequency_cm-1": 74, "speed_km_per_s": 10, "lifetime_ps": 290, "percent_of_heat": 2.7}, {"branch": 1, "at": "q = (1/9, 0, 0)", "equivalent_wavevectors": 2, "frequency_cm-1": 43, "speed_km_per_s": 5.7, "lifetime_ps": 890, "percent_of_heat": 2.7}, {"branch": 2, "at": "q = (0, 1/17, 1/9)", "equivalent_wavevectors": 4, "frequency_cm-1": 62, "speed_km_per_s": 6.3, "lifetime_ps": 480, "percent_of_heat": 2.7}, {"branch": 1, "at": "q = (0, 0, 1/9)", "equivalent_wavevectors": 2, "frequency_cm-1": 42, "speed_km_per_s": 6.0, "lifetime_ps": 820, "percent_of_heat": 2.5}, {"branch": 1, "at": "q = (1/9, 1/17, 0)", "equivalent_wavevectors": 4, "frequency_cm-1": 60, "speed_km_per_s": 6.2, "lifetime_ps": 440, "percent_of_heat": 2.5}, {"branch": 1, "at": "q = (0, 1/17, 1/9)", "equivalent_wavevectors": 4, "frequency_cm-1": 57, "speed_km_per_s": 6.0, "lifetime_ps": 490, "percent_of_heat": 2.4}], "heat_capacity_weighted_anharmonic_linewidth_percent_of_frequency": 0.22, "cubic_forces_at_classical_thermal_displacements_percent_of_harmonic": 11, "four_phonon_percent_of_heat_carrying_phonons_scattering": 2, "tunnelling_percent_of_conductivity": 0}, "structure": {"cell": {"a": 5.072, "b": 3.092, "c": 5.364, "beta": 90.24}, "sites": [["Ga", "1a", 0, 0, 0], ["Si", "1a", 0.4933, 0, 0.6675], ["Si", "1b", 0.5005, 0.5, 0.1738], ["Si", "1b", 0.9893, 0.5, 0.5014], ["C", "1a", 0.3956, 0, 0.0061], ["C", "1a", 0.8629, 0, 0.652], ["C", "1b", 0.3637, 0.5, 0.5009], ["N", "1b", 0.8582, 0.5, 0.1903]], "relaxed_in": "r²SCAN", "starting_structure": "a calculated one from the Alexandria database"}, "ground_state": {"method": "r²SCAN", "program": "dft", "energy_above_hull_meV_per_atom": 43, "magnetic_order": "none"}, "notes_on_the_results": {"notes": ["The direction of the lowest principal value lies 43° from c.", "The conductivity would be 2% higher without four-phonon scattering, and 2% lower in the relaxation-time approximation.", "Our own correction for the longest sound waves, which phono3py's mesh samples poorly, gives 17% of the conductivity.", "By the fitted force constants, the lowest optical mode at Γ is 188 cm⁻¹, moving the atoms mostly along b, with 56% of its kinetic energy on Ga, 30% on Si (19% on Si1) and 12% on C; and the lowest mode of the waves that double the cell, at q = (0, 0, 1/2), is 137 cm⁻¹, moving the atoms mostly along b, with 77% of its kinetic energy on Ga and 11% on Si.", "A separate calculation of its harmonic spectrum, by frozen waves, found no imaginary mode at its own wavevectors."]}, "run_times": {"this_property": ["Drawing of randomly displaced supercells: 2 s on 4 vCPUs (AMD EPYC).", "r²SCAN single point, 180 runs: from 6 s (24 atoms, 2×2×2 k-mesh) to 20 s (40 atoms, 12 k-points) on 4 vCPUs (AMD EPYC), summing to 30 min.", "r²SCAN single point, 2 runs (40 atoms, 3×3×3 k-mesh): 8 to 9 s each on 16 vCPUs (AMD EPYC).", "r²SCAN DFPT permittivity and Born charges with their ground state (8 atoms, 108 k-points, further k-points of its own for the field's response): 14 s on 16 vCPUs (AMD EPYC).", "phono3py and FourPhonon, phonon Boltzmann transport with three-phonon scattering and randomly sampled four-phonon processes, after a fit of force constants to given forces (8 atoms, 1,377 three-phonon q-points): 6.5 min on 16 vCPUs (AMD EPYC).", "Together these used 3.9 vCPU-hours."]}}